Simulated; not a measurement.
{"formula": "Na2AuAsI6", "space_group": "R3", "property": "orbital make-up of the electronic states", "method": {"name": "r²SCAN+rVV10, with Löwdin's projections of the states", "program": "our DFT code", "known_error": "In our tests on 61 crystals, our DFT code and VASP agreed within 0.05 eV on a centre and 1 point on a share nine times in ten, but another choice of orbitals often changes a share by 10 to 60% of itself, and typically moves a centre by 0.1 eV, or by 0.3 for an early metal's d and 0.7 for a metal's p."}, "notes": ["Our DFT code projects the states on free atoms' orbitals, made orthogonal by Löwdin's method, and our own script averages over energy, so counts and shares are approximate.", "A shell's centre is the mean energy of the middle 80% of its filled states, over all its element's atoms, and its marks are the means around their 10% and 90% points. Its count includes its share of the bonds, so a formally empty shell has one too.", "Energies are from the valence-band top, and states are counted down to −12 eV, or −17 for As 4s, As 4p and I 5p. A shell may have gaps between its marks, so its centre is a mean and needn't be a level. Weight in a distant band can pull a mark far out, and the centre too.", "The shares of the highest filled and the lowest empty state are means over any states that are degenerate with them. Those within 0.3 eV can differ, since a flatter band nearby can outweigh that state.", "The rest of the states lies in shells that aren't named, such as most elements' outer s, or in no orbital, as between the atoms. Most metals' empty p shells aren't projected on, so their neighbours' counts and shares take in part of that weight.", "These states are calculated without spin–orbit coupling, which would split Au 5d and I 5p.", "The remaining notes are on the crystal's structure and ground state.", "In our tests on compounds of Rh, Ir, Pd, Pt or Au with oxygen or a halogen, the gap in r²SCAN+rVV10 was typically 30 to 50% narrower than HSE06's, which may itself be too wide.", "With spin–orbit coupling a gap in r²SCAN+rVV10 is usually too narrow, so it needn't be nearer the real one than the gap without."], "structure": {"cell": {"a": 7.719, "c": 20.526}, "sites": [["Na", "3a", 0, 0, 0], ["Na", "3a", 0, 0, 0.4812], ["Au", "3a", 0, 0, 0.2193], ["As", "3a", 0, 0, 0.7948], ["I", "9b", 0.0033, 0.6994, 0.89], ["I", "9b", 0.0511, 0.3478, 0.3886]], "relaxed_in": "r²SCAN+rVV10", "starting_structure": "a calculated one from the Alexandria database"}, "values": {"filled_shells": {"Au 5d": {"electrons_per_atom": 9.8, "centre_eV": -2.36, "lower_mark_eV": -3.8, "upper_mark_eV": -0.5}, "As 4s": {"electrons_per_atom": 2.0, "centre_eV": -10.32, "lower_mark_eV": -13.4, "upper_mark_eV": -2.9}, "As 4p": {"electrons_per_atom": 2.7, "centre_eV": null, "lower_mark_eV": null, "upper_mark_eV": -2.2}, "I 5p": {"electrons_per_atom": 5.3, "centre_eV": -1.89, "lower_mark_eV": -4.0, "upper_mark_eV": -0.6}}, "shares_within_0.3_eV_of_the_valence_band_top_percent": {"I 5p": 68, "Au 5d": 27, "As 4s": 2, "As 4p": 1, "the rest": 2}, "shares_within_0.3_eV_of_the_conduction_band_bottom_percent": {"As 4p": 48, "I 5p": 37, "Au 5d": 1, "the rest": 14}, "shares_of_the_highest_filled_state_percent": {"I 5p": 69, "Au 5d": 28, "As 4p": 1, "the rest": 2}, "shares_of_the_lowest_empty_state_percent": {"As 4p": 45, "I 5p": 31, "As 4s": 1, "the rest": 23}}, "ground_state": {"method": "r²SCAN+rVV10", "program": "our DFT code", "energy_above_hull_meV_per_atom": 62, "magnetic_order": "none"}, "notes_on_the_results": {"notes": ["Part of As 4p lies far down, among the s bands, which pull its lower mark down to −9.4 eV, and can pull its centre too, which comes out at −4.07 eV, so neither is given as a value."]}, "run_times": {"this_property": ["Our DFT code, r²SCAN+rVV10 single point with density of states (10 atoms, 4×4×4 k-mesh, 9×9×9 k-mesh for the density of states): 90 s on 16 vCPUs (Intel Xeon)."]}}